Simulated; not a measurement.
{"formula": "Tl2AgBr2Cl2", "space_group": "Pmm2", "property": "band gap", "method": {"name": "HSE06, without phonons or spin–orbit coupling, but for the values that name the coupling", "program": "dft", "known_error": "We have no test on such magnets, and in our tests on 44 magnetic insulators of 3d metals HSE06 missed the measured gap by 0.7 eV on average."}, "notes": ["Whether the gap is direct is judged in the zone of the magnetic cell, which is twice as large as the crystal's primitive cell and folds its bands.", "That is with the moments along c, and is only an estimate, since a magnet's band edges may be other states in the two methods.", "The remaining notes are on the crystal's structure and ground state.", "r²SCAN+rVV10 can choose the wrong magnetic order, or give one to a crystal that really has none."], "values": {"band_gap_eV": 0.91, "gap_type": "indirect", "least_direct_gap_eV": 1.01, "band_gap_with_spin_orbit_eV": 0.89, "sizes_of_the_largest_moments_within_atomic_spheres_μB": {"Ag": 0.33, "Br": 0.14, "Cl": 0.1}}, "structure": {"cell": {"a": 4.109, "b": 7.363, "c": 7.381}, "sites": [["Tl", "1a", 0, 0, 0], ["Tl", "1b", 0, 0.5, 0.4622], ["Ag", "1c", 0.5, 0, 0.4854], ["Br", "2h", 0.5, 0.2468, 0.73], ["Cl", "2h", 0.5, 0.2352, 0.2486]], "relaxed_in": "r²SCAN+rVV10", "starting_structure": "a calculated one from the Open Quantum Materials Database"}, "ground_state": {"method": "r²SCAN+rVV10", "program": "dft", "energy_above_hull_meV_per_atom": 78, "band_gap_eV": 0.32, "band_gap_with_spin_orbit_eV": 0.3, "magnetic_order": "antiferromagnetic"}, "notes_on_the_results": {"notes": ["The gap with spin–orbit coupling is HSE06's, less the 0.02 eV that the coupling takes from the gap in r²SCAN+rVV10 on this structure.", "The coupling changes the ground state's gap by at most a third, and on average narrows its direct gaps by under a third of the least one, so the bands are taken not to be inverted by it."]}, "run_times": {"this_property": ["HSE06 single point with band energies (14 atoms, 3×3×3 k-mesh, bands at 7 k-points, spin-polarised): 80 s on 16 vCPUs (Intel Xeon).", "PBEsol+U single point (14 atoms, 9 k-points, spin-polarised): 6 s on 4 vCPUs (AMD EPYC).", "HSE06 single point (14 atoms, 3×3×3 k-mesh, spin-polarised): 35 s on 16 vCPUs (Intel Xeon).", "Together these used 31 vCPU-minutes."]}}